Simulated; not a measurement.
{"formula": "Cu2ZnSnS4", "space_group": "I-4", "property": "point defect", "of": {"defect": "Zn vacancy"}, "method": {"name": "HSE06 supercell at one k-point, with the atoms held where r²SCAN left them after a search in PBEsol, and corrected for its size", "program": "VASP 6.6.1, with our DFT code for the band gap and the permittivities, and pydefect 0.10.1 for the correction", "known_error": "This sort of defect wasn't checked systematically, but donors' levels deeper than 0.1 eV were 0.3 eV from measured ones on average, and anion vacancies' 0.5 eV."}, "notes": ["Charges from +2 to −2 were calculated, in a supercell of 48 atoms whose images lie 10.1 Å apart. There, at one mean-value k-point, away from Γ, VASP relaxed 17 defect structures with PBEsol, and then, with r²SCAN, the best at each charge that the defect held. A relaxation stops, often at its first step in the second functional, once it is predicted to gain under 4 meV more in the first or 8 meV in the second, and that gain is counted. One that runs out of steps may have up to 50 meV left. The size correction (after Kumagai and Oba) uses a static permittivity of 10.8 to 11.3 by axis, from our DFT code's perturbation theory with r²SCAN. That functional gives this crystal a direct gap of only 0.48 eV, so the permittivity is a rough one, from a coarse k-mesh that avoids the points of high symmetry.", "VASP then ran HSE06 on three of the defect's structures and on the perfect cell, with the atoms held. Those are the states that were stable in r²SCAN or might become so, and the hybrid hasn't tested any other charge. The valence-band top is the perfect cell's highest level, moved by r²SCAN's step from its k-point to the true top, and the gap of 1.3 eV is HSE06's by our DFT code. These values leave out spin–orbit coupling, which hardly changes the ground state's gap.", "At a charge of 0 or above, the vacancy's holes can bond the anions around it in many ways. So further starting structures brought those anions together, or moved one towards the empty site. The most promising new structures, if any, were also relaxed in r²SCAN, and count where it finds them clearly lower. A still lower one isn't ruled out.", "The remaining notes are on the crystal's structure and ground state.", "r²SCAN puts Cu's and Ag's filled d levels too high, so such a compound's gap is typically 0.6 to 1.1 eV too narrow, and can close."], "caution": "Some of these results are doubtful; see the notes after them.", "structure": {"cell": {"a": 5.414, "c": 10.823}, "sites": [["Cu", "2a", 0, 0, 0], ["Cu", "2c", 0, 0.5, 0.25], ["Zn", "2b", 0, 0, 0.5], ["Sn", "2d", 0, 0.5, 0.75], ["S", "8g", 0.2422, 0.2642, 0.3791]], "relaxed_in": "r²SCAN", "starting_structure": "a measured one from the Crystallography Open Database"}, "values": {"host_band_gap_eV": 1.31, "stable_charges": [0, -1, -2], "further_charges_may_be_stable": true, "transition_levels": [{"charges": "0/-1", "above_valence_band_eV": null, "below_conduction_band_eV": null}, {"charges": "-1/-2", "above_valence_band_eV": null, "below_conduction_band_eV": null}]}, "ground_state": {"method": "r²SCAN", "program": "our DFT code", "energy_above_hull_meV_per_atom": 2, "magnetic_order": "none"}, "notes_on_the_results": {"notes": ["A carrier is widely spread in the hybrid. In so small a cell its exchange with itself and the size correction then make its level too deep, so that isn't settled. In our tests such acceptors came out 0.15 to 0.35 eV deeper than measured.", "As the Fermi level rises through the gap, the defect's charge goes from 0 to −1, then −2. (0/−1) isn't settled: at a charge of 0, a further hole may well be held like the one before it, but this method can't show by how much. (−1/−2) isn't settled, and came out 0.57 eV above the valence-band top and 0.74 eV below the conduction-band bottom. It isn't known whether the defect can turn positive.", "Counting from the valence-band top, the study from r²SCAN's energies, in the same gap, has (0/−1) at 0.11 eV; (−1/−2) at 0.36 eV.", "At a charge of −2, its 4 nearest S (at first 2.34 Å away) move about 0.1 Å inwards. At a charge of −1, with one unpaired electron and 52% of the atoms' spin on three S and five Cu, its 4 nearest S (at first 2.34 Å away) move about 0.1 Å inwards.", "At a charge of −1 a carrier has a wide orbital, which in so small a cell gains up to 0.14 eV too much by exchange with itself, so it may be bound that much less.", "These further numbers aren't settled. By HSE06's own states, at 0, −1 and −2, (0/−1) lies 0.14 eV inside the valence band. The energy of so spread a hole depends on the cell. At its one k-point, the perfect crystal's highest filled level lies 0.16 eV below the valence-band top, and the hole gains up to 0.14 eV by exchange with itself.", "The study in r²SCAN has these doubts, which the hybrid hasn't tested. With the Fermi level at the conduction-band bottom, Cu on Zn's site and a distant vacancy of Cu together cost 0.7 eV less, so there this vacancy may turn into such a pair."]}, "run_times": {"this_property": ["Our DFT code, HSE06 single point with band energies (8 atoms, 5×5×5 k-mesh, bands at 1 k-point): 61 s on 16 vCPUs (AMD EPYC).", "Our DFT code, r²SCAN single point with band energies (8 atoms, 128 k-points, bands at 4 k-points): 10 s on 4 vCPUs (AMD EPYC).", "Our DFT code, r²SCAN DFPT permittivity and Born charges with their ground state (8 atoms, 4×4×4 k-mesh): 4.4 min on 4 vCPUs (AMD EPYC).", "Our DFT code, r²SCAN DFPT Γ-point phonons with their ground state (8 atoms, 4×4×4 k-mesh): 4.3 min on 16 vCPUs (AMD EPYC).", "pydefect, finite-size charge corrections, 15 runs: 2 to 3 s each on 4 vCPUs, summing to 33 s.", "Its runs, timed or not, include those on the perfect crystal, and the semilocal search for the defect's structures."]}}